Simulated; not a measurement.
{"formula": "Rb3PrPm2O6", "space_group": "C2/m", "property": "effective masses", "method": {"name": "r²SCAN without spin–orbit coupling or phonons, as the bare bands' conductivity masses, averaged over each edge's carriers at 300 K", "program": "Our DFT code and BoltzTraP2 26.3.1"}, "notes": ["A carrier's mass is the harmonic mean over directions.", "The distance to the next band is the least at one k-point, among the states within 0.1 eV of the edge.", "Real 4f levels, which are left out, can lie within the gap, and then take the place of a band edge.", "Coordinates of k are in the reciprocal axes of the conventional cell.", "The remaining notes are on the crystal's structure and ground state.", "Pr and Pm are calculated as trivalent, with their 4f electrons held in the core, so those moments and levels are left out. Their PAW files are pslibrary's, regenerated with an added f projector that was set by agreement with VASP.", "Pr's filled 4f level can really lie above the anions' bands, and narrow the gap greatly.", "The gap in r²SCAN is usually too narrow, unless a real 4f level lies inside it."], "caution": "Some of these results are doubtful; see the notes after them.", "values": {"electron_mass_mₑ": 0.62, "electron_masses_by_direction_mₑ": {"at 13° from c": 0.63, "across that direction": 0.62}, "electron_density_of_states_mass_mₑ": 1.3, "effective_density_of_conduction_states_at_300_K_per_cm3": 3.9e+19, "conduction_bottom_at": "zone-boundary point k = (0, 1, 0)", "distance_to_the_next_conduction_band_eV": 0.73, "hole_mass_mₑ": 3.1, "hole_masses_by_direction_mₑ": {"at 11° from a": 2.5, "along b": 2.8, "at 11° from the normal to the ab plane": 5.0}, "hole_density_of_states_mass_mₑ": 9.8, "effective_density_of_valence_states_at_300_K_per_cm3": 7.7e+20, "valence_top_at": "Γ", "distance_to_the_next_valence_band_eV": 0.0}, "structure": {"cell": {"a": 6.299, "b": 10.91, "c": 6.885, "beta": 107.75}, "sites": [["Rb", "2a", 0, 0, 0], ["Rb", "4g", 0, 0.3328, 0], ["Pr", "2d", 0, 0.5, 0.5], ["Pm", "4h", 0, 0.1666, 0.5], ["O", "4i", 0.2226, 0, 0.682], ["O", "8j", 0.2297, 0.331, 0.682]], "relaxed_in": "r²SCAN", "starting_structure": "a calculated one from the Alexandria database"}, "ground_state": {"method": "r²SCAN", "program": "our DFT code", "energy_above_hull_meV_per_atom": 1, "magnetic_order_without_4f_moments": "none"}, "notes_on_the_results": {"notes": ["Two bands meet at the valence top, to within 5 meV."], "on_the_method": {"known_error": "We have no test on bands as narrow as its holes', whose masses depend strongly on the functional, and whose real carriers often hop as small polarons."}}, "run_times": {"this_property": ["Our DFT code, r²SCAN single point with band energies, 5 runs (12 atoms, 45 k-points): from 11 s (bands at 264 k-points) to 24 s (bands at 320 k-points) on 16 vCPUs (Intel Xeon), summing to 81 s.", "BoltzTraP2, band interpolation and Boltzmann transport (12 atoms, 9 bands, 592 irreducible k-points): 8 s on 4 vCPUs (AMD EPYC).", "Together these used 22 vCPU-minutes."]}}